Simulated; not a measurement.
{"formula": "CaCoZnP", "space_group": "P4/nmm", "property": "optical response and colour of a metal", "method": {"name": "r²SCAN", "program": "dft", "known_error": "In our tests on 21 metals, its reflectance near 633 nm missed the measured one by 4 percentage points in the median, but by 19 to 28 in copper, TiN and AuAl₂, and in an earlier test by 38 in VN."}, "notes": ["The spectrum is that of independent particles, without local fields or spin–orbit coupling. The free electrons' damping isn't calculated, but taken as 0.1 eV. The transitions between bands are smeared by 0.1 eV, and their lifetimes, which would smooth peaks and dips, are left out.", "A reflectance is a flat surface's at normal incidence, and the colour is that of its mirror reflection in daylight. They and ε are means over polarisations. The film is free-standing and has that mean ε, and the sunlight is AM1.5G. The sphere is far smaller than the wavelength, and a value for a range is a mean over photon energy.", "These are the figures of the magnetic order that is given, and can change much with that order. The plasma energy and colour can be far off if the moments are false.", "The lowest plasmon is taken as the first energy at which ε₁ rises through zero with an ε₂ under 2, or under 5 if that zero is sharp. The strongest peak of energy loss can lie far higher. Over 8 eV ε₁ often grazes zero, so the plasmon can be many eV wide, and another zero could have counted. Its energy hasn't been tested against measurement.", "The remaining notes are on the crystal's structure and ground state.", "r²SCAN puts the magnetic metals Cr, Fe and Co too low in energy beside many of their compounds, so one that has been made can seem unstable, most of all where that element is among its competing phases.", "r²SCAN can give a metal moments that are too large, or that the real one lacks, and can choose the wrong order."], "caution": "The crystal's structure or ground state is in some doubt; see the notes after the results.", "values": {"unscreened_plasma_energy_of_free_electrons_eV": 5.1, "least_unscreened_plasma_energy_over_polarisations_eV": 2.32, "polarisation_of_plasmon_and_onset": "across c", "lowest_plasmon_eV": 15.35, "interband_onset_eV": null, "reflectance_percent": {"450 nm": 51, "550 nm": 54, "633 nm": 60, "650 nm": 61}, "permittivity_at_633_nm": {"ε1": -8.3, "ε2": 9.9}, "interband_ε2": {"0.5 eV": 54, "0.75 eV": 52, "1 eV": 39, "1.25 eV": 22, "1.5 eV": 13, "2 eV": 9.2, "3 eV": 5.0, "5 eV": 5.4}, "plasmonic_quality_−ε1/ε2_at_633_nm": 0.84, "colour_CIELAB": {"L*": 79, "a*": 2, "b*": 4, "C*": 4}, "sunlight_absorbed_by_an_opaque_piece_percent": 34, "daylight_through_a_10_nm_film_percent": 40, "width_of_hyperbolic_range_eV": 0.02, "absorption_of_a_small_sphere_in_water_um2_per_um3": {"400 to 700 nm": 24, "700 to 1350 nm": 5.3}, "mean_interband_ε2_from_800_to_2500_nm": 36}, "structure": {"origin_choice": 2, "cell": {"a": 3.723, "c": 10.511}, "sites": [["Ca", "2c", 0.25, 0.25, 0.2403], ["Co", "2a", 0.75, 0.25, 0], ["Zn", "2b", 0.75, 0.25, 0.5], ["P", "2c", 0.25, 0.25, 0.8886]], "relaxed_in": "r²SCAN", "starting_structure": "a calculated one from the Alexandria database"}, "ground_state": {"method": "r²SCAN", "program": "dft", "energy_above_hull_meV_per_atom": 140, "magnetic_order": "ferromagnetic", "kind_of_order_is_decided_in_this_method": false}, "notes_on_the_results": {"notes": ["The free electrons' plasma energy is 5.10 eV (6.0 across c and 2.3 along c). The plasmon is given for light polarised across c, where the crystal conducts best. That polarisation's ε₁ first rises through zero at 4.34 eV, but with an ε₂ of 2.9 that is too damped to count as a plasmon. With such a loss a zero counts only if its width is under a fifth of its energy, and this one's width is 1.18 eV. The lowest zero that is sharp, or has little loss, is the plasmon at 15.35 eV.", "Up to 8 eV, the mean ε₂ of the transitions between bands has local peaks of 59 at 0.6 eV and 5.7 at 5.3 eV. For light polarised across c, the ε₂ of the transitions between bands is already over 1 at 0.3 eV, the lowest energy that is looked at, so no onset is given. A clear window, in which it stays under 1 just above the plasmon, is looked for only where the plasmon lies under 5 eV.", "At 633 nm, by axis, ε is −12 + 12i across c and −1.2 + 5.8i along c. Depending on the polarisation, it reflects 70% across c and 39% along c, a contrast of 31 points.", "Between 0.5 and 5 eV, a small sphere of it in water absorbs with its most prominent peak at 3.86 eV, where its cross-section for each volume is 101 μm² per μm³ and ε is −2.8 + 2.7i for the polarisation that absorbs most. The sphere's plasmon needs ε₁ near −3.5 and a small ε₂.", "From 2.58 eV to 4.34 eV, ε₁ is negative for one polarisation and positive for another, and that is the widest of several such stretches. But to count as hyperbolic it has to be larger in size than ε₂ in both, and no such range is 0.05 eV wide. Within that stretch it comes nearest at 3.85 eV, where ε is −2.9 + 2.8i across c and 3.4 + 3.3i along c.", "The remaining notes are on the crystal's structure and ground state.", "The magnetic order is undecided, since the lowest states are too close to rank with confidence."]}, "run_times": {"this_property": ["r²SCAN single point with independent-particle optics (8 atoms, 800 k-points, 400-point k-mesh for the optics, 111 bands, k·p interpolation between the k-points, spin-polarised): 43 s on 16 vCPUs (AMD EPYC)."]}}